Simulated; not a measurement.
{"formula": "V2RhAl2", "space_group": "I4/mmm", "property": "optical response and colour of a metal", "method": {"name": "r²SCAN", "program": "dft", "known_error": "In our tests on 21 metals, its reflectance near 633 nm missed the measured one by 4 percentage points in the median, but by 19 to 28 in copper, TiN and AuAl₂, and in an earlier test by 38 in VN."}, "notes": ["The spectrum is that of independent particles, without local fields or spin–orbit coupling. The free electrons' damping isn't calculated, but taken as 0.1 eV. The transitions between bands are smeared by 0.1 eV, and their lifetimes, which would smooth peaks and dips, are left out.", "A reflectance is a flat surface's at normal incidence, and the colour is that of its mirror reflection in daylight. They and ε are means over polarisations. The film is free-standing and has that mean ε, and the sunlight is AM1.5G. The sphere is far smaller than the wavelength, and a value for a range is a mean over photon energy. The dip is the lowest clear local minimum from 390 to 750 nm, and its place is only rough.", "The lowest plasmon is taken as the first energy at which ε₁ rises through zero with an ε₂ under 2, or under 5 if that zero is sharp. The strongest peak of energy loss can lie far higher. Over 8 eV ε₁ often grazes zero, so the plasmon can be many eV wide, and another zero could have counted. Its energy hasn't been tested against measurement."], "structure": {"cell": {"a": 3.067, "c": 14.563}, "sites": [["V", "4e", 0, 0, 0.2131], ["Rh", "2a", 0, 0, 0], ["Al", "4e", 0, 0, 0.4003]], "relaxed_in": "r²SCAN", "starting_structure": "a guess, made by putting other elements into another crystal's structure, and relaxing or resizing it with learned potentials"}, "values": {"unscreened_plasma_energy_of_free_electrons_eV": 4.02, "least_unscreened_plasma_energy_over_polarisations_eV": 2.73, "polarisation_of_plasmon_and_onset": "across c", "lowest_plasmon_eV": 18.84, "interband_onset_eV": null, "reflectance_percent": {"450 nm": 47, "550 nm": 50, "633 nm": 49, "650 nm": 49}, "permittivity_at_633_nm": {"ε1": 6.5, "ε2": 20}, "dip_in_reflectance": {"wavelength_nm": 390, "reflectance_percent": 44}, "interband_ε2": {"0.5 eV": 39, "0.75 eV": 32, "1 eV": 22, "1.25 eV": 18, "1.5 eV": 17, "2 eV": 19, "3 eV": 15, "5 eV": 9.2}, "colour_CIELAB": {"L*": 76, "a*": -3, "b*": 3, "C*": 4}, "sunlight_absorbed_by_an_opaque_piece_percent": 48, "daylight_through_a_10_nm_film_percent": 24, "width_of_hyperbolic_range_eV": 0.0, "absorption_of_a_small_sphere_in_water_um2_per_um3": {"400 to 700 nm": 12, "700 to 1350 nm": 5.9}, "mean_interband_ε2_from_800_to_2500_nm": 24}, "ground_state": {"method": "r²SCAN", "program": "dft", "energy_above_hull_meV_per_atom": 54, "magnetic_order": "none"}, "notes_on_the_results": {"notes": ["The free electrons' plasma energy is 4.02 eV (4.5 across c and 2.7 along c). The plasmon is given for light polarised across c, where the crystal conducts best. That polarisation's ε₁ first rises through zero at 1.26 eV, but with an ε₂ of 17 that is too damped to count as a plasmon. The lowest zero that is sharp, or has little loss, is the plasmon at 18.84 eV.", "Up to 8 eV, the mean ε₂ of the transitions between bands has local peaks of 21 at 1.8 eV and 20 at 3.7 eV. For light polarised across c, the ε₂ of the transitions between bands is already over 1 at 0.3 eV, the lowest energy that is looked at, so no onset is given. A clear window, in which it stays under 1 just above the plasmon, is looked for only where the plasmon lies under 5 eV.", "At 633 nm, by axis, ε is 6.2 + 23i across c and 7.1 + 13i along c. Depending on the polarisation, it reflects 52% across c and 41% along c, a contrast of 11 points.", "Between 0.5 and 5 eV, a small sphere of it in water absorbs with its most prominent peak at 4.70 eV, where its cross-section for each volume is 60 μm² per μm³ and ε is −1.6 + 6.9i for the polarisation that absorbs most. The sphere's plasmon needs ε₁ near −3.5 and a small ε₂.", "From 4.84 eV to 5.53 eV, ε₁ is negative for one polarisation and positive for another, and that is the widest of several such stretches. But to count as hyperbolic it has to be larger in size than ε₂ in both, and no such range is 0.05 eV wide. Within that stretch it comes nearest at 5.28 eV, where ε is 2.4 + 8.2i across c and −5.1 + 5.5i along c."]}, "run_times": {"this_property": ["r²SCAN single point with independent-particle optics (5 atoms, 800 k-points, 400-point k-mesh for the optics, 63 bands, k·p interpolation between the k-points): 35 s on 4 vCPUs (AMD EPYC)."]}}